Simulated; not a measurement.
{"material": "Tl(0001) on YPO₄(100) (zircon structure)", "family": "metal films on oxides and halides", "design": {"metal": "Tl(0001)", "substrate": "YPO4(100)"}, "interface": "Tl(0001) on YPO₄(100) (zircon structure)", "metal_structure": "hcp", "model": "A clean film on a clean face, at 0 K. It is strained to a common cell with at least six of its atoms to a layer, and never to a smaller one or a multiple of that, even where the two lattices match, so it usually meets the face at many different sites. The work of adhesion is the work to part them, or twice the metal's surface energy if that is less. The contact angle follows from it by the Young–Dupré equation.", "method": "r²SCAN+rVV10 with PAW at 450 eV, in the DFT code. The learned potential PET-MAD searched for the face's reconstruction and the film's placing, and DFT relaxed the lowest that it found, with the ceramic's lower half held and the film's outer layers rigid. There is no dipole correction. Each material's crystal and surface energy, and an insulator's band edges, were calculated once beforehand, and aren't among this design's timed runs.", "check_against_measurements": {"summary": "The work of adhesion was compared with published wetting, mostly read at second hand (Harding 1970, Ogino 1973, Li 1992, Gladkikh 2015, and others). Nearly all is of liquid drops, whose works were divided by 0.78, the median ratio of the liquids' measured tensions to the calculated surface energies. On 46 pairs, changes were 0.73 J/m² off, against 0.84 for predicting none, but changes of substrate alone were no better than predicting none, and Fe, Co and Ni on silica came out about 1 J/m² too low. So the least change is supported only for a change of metal. A single contact angle, fitted to all pairs, does better, at 0.60. Pairs that reacted in the laboratory were left out, though some are allowed here, such as Ti on MgO. The angle was not scored, and the height and the barrier are unchecked. Three pairs that were found later, on Y₂O₃ and BaTiO₃, were missed by 0.4 to 0.6 J/m², and leave those figures nearly as they are. Only 16 of the listed crystals were compared, so the rest are unchecked, as are films of Sb, Bi and compounds.", "properties": {"work of adhesion": {"bar": "missed, with an error in a change of 0.73 J/m² where at most 0.45 was allowed, and 73% of signs right where 80% were needed", "least_change_taken_as_resolved": "0.8 J/m²"}}, "failed": {"a work of adhesion's change between two substrates": "an error in a change of 0.68 J/m², against a bar of 0.45 and 0.60 for predicting no change"}}, "warnings": ["To fit the cell, the film is strained by over 7% in one direction, far more than a thick film would hold. The work to part is that strained film's, while the metal's surface energy, which sets the contact angle and caps the work of adhesion, is the unstrained one."], "caution": "Some of these results are doubtful; see the notes after them.", "work_of_adhesion_J_per_m2": 0.49, "work_to_part_J_per_m2": 0.49, "work_to_part_before_sides_relax_J_per_m2": 0.53, "work_to_part_by_PET_MAD_J_per_m2": 0.33, "given_back_as_sides_relax_J_per_m2": {"film": 0.01, "ceramic": 0.03}, "contact_angle_degrees": 88, "metal_surface_energy_J_per_m2": 0.47, "ceramic_surface_energy_mean_of_both_faces_J_per_m2": 0.93, "first_layer_above_highest_ceramic_atom_angstrom": 2.38, "first_layer_to_nearest_ceramic_atom": {"Tl–O": {"least_angstrom": 2.78, "mean_angstrom": 3.25, "film_atoms": 12, "film_atoms_near_the_least": 6, "near_means_within_angstrom": 0.35}, "Tl–P": {"least_angstrom": 3.9, "mean_angstrom": 4.04, "film_atoms": 12, "film_atoms_near_the_least": 12, "near_means_within_angstrom": 0.35}, "Tl–Y": {"least_angstrom": 3.55, "mean_angstrom": 4.05, "film_atoms": 12, "film_atoms_near_the_least": 6, "near_means_within_angstrom": 0.35}}, "in_the_top_angstrom_of_a_cell_of_the_bare_face": "2 O", "area_angstrom2": 124.2, "film_principal_strains": [0.0902, -0.0997], "angle_as_laid_between_film_shortest_in_plane_bond_and_face_shortest_repeat_degrees": 20.8, "k_mesh": [4, 2, 1], "electron_barrier_with_HSE06_edges_eV": 3.04, "ceramic_HSE06_gap_on_its_mesh_eV": 7.91, "barrier_range_over_the_middle_atoms_eV": 0.14, "barrier_definition": "The bulk's HSE06 conduction edge, lined up on the electrostatic potential at the slab's middle atoms, less the slab's r²SCAN+rVV10 Fermi level. The range is the span of those atoms' line-ups. That span is between single sites of a thin, relaxed slab, and isn't the mean's error. In 173 test designs the innermost atoms alone moved the mean by at most about 0.25 eV.", "bulk_HSE06_and_r2SCAN_edges_seconds_on_16_CPUs": 46, "crystals": ["YPO₄ is indexed in I41/amd, with a = 6.876 Å, c = 6.019 Å, as DFT relaxed it. It started from the Crystallography Open Database's entry 1530427, which PET-MAD relaxed first."], "structure_relaxed_by_PET_MAD": {"cell_angstrom": [[0.0, 6.876, 0.0], [-18.057, 0.0, 0.0], [0.0, 0.0, 31.249]], "elements": ["O", "O", "O", "O", "O", "O", "P", "P", "P", "O", "O", "O", "O", "O", "O", "O", "O", "O", "Y", "Y", "Y", "Y", "Y", "Y", "P", "P", "P", "O", "O", "O", "O", "O", "O", "O", "O", "O", "O", "O", "O", "O", "O", "O", "P", "P", "P", "O", "O", "O", "O", "O", "O", "O", "O", "O", "Y", "Y", "Y", "Y", "Y", "Y", "P", "P", "P", "O", "O", "O", "O", "O", "O", "O", "O", "O", "O", "O", "O", "O", "O", "O", "P", "P", "P", "O", "O", "O", "O", "O", "O", "O", "O", "O", "Y", "Y", "Y", "Y", "Y", "Y", "P", "P", "P", "O", "O", "O", "O", "O", "O", "O", "O", "O", "Tl", "Tl", "Tl", "Tl", "Tl", "Tl", "Tl", "Tl", "Tl", "Tl", "Tl", "Tl", "Tl", "Tl", "Tl", "Tl", "Tl", "Tl", "Tl", "Tl", "Tl", "Tl", "Tl", "Tl", "Tl", "Tl", "Tl", "Tl", "Tl", "Tl", "Tl", "Tl", "Tl", "Tl", "Tl", "Tl", "Tl", "Tl", "Tl", "Tl", "Tl", "Tl", "Tl", "Tl", "Tl", "Tl", "Tl", "Tl"], "positions_angstrom": [[-8.517, 3.437, 5.5], [-2.498, 3.437, 5.5], [-14.535, 3.437, 5.5], [-8.037, 6.876, 5.5], [-2.018, 6.876, 5.5], [-14.056, 6.876, 5.5], [-7.507, 3.439, 6.621], [-1.488, 3.439, 6.621], [-13.526, 3.439, 6.621], [-10.05, 1.187, 6.608], [-4.031, 1.187, 6.608], [-16.069, 1.187, 6.608], [-6.501, 2.251, 6.607], [-0.482, 2.251, 6.607], [-12.52, 2.251, 6.607], [-6.502, 4.627, 6.606], [-0.484, 4.627, 6.606], [-12.521, 4.627, 6.606], [-10.44, 3.438, 6.745], [-4.421, 3.438, 6.745], [-16.459, 3.438, 6.745], [-12.132, 0.0, 6.743], [-6.113, 0.0, 6.743], [-0.094, 0.0, 6.743], [-9.046, 6.876, 6.622], [-3.027, 6.876, 6.622], [-15.065, 6.876, 6.622], [-10.051, 5.688, 6.609], [-4.032, 5.688, 6.609], [-16.069, 5.688, 6.609], [-8.152, 0.0, 7.91], [-2.133, 0.0, 7.91], [-14.171, 0.0, 7.91], [-8.399, 3.438, 7.911], [-2.38, 3.438, 7.911], [-14.418, 3.438, 7.911], [-11.499, 6.876, 8.936], [-5.48, 6.876, 8.936], [-17.518, 6.876, 8.936], [-11.072, 3.439, 8.935], [-5.053, 3.439, 8.935], [-17.091, 3.439, 8.935], [-10.533, 0.0, 10.14], [-4.514, 0.0, 10.14], [-16.552, 0.0, 10.14], [-6.978, 4.644, 10.14], [-0.959, 4.644, 10.14], [-12.996, 4.644, 10.14], [-9.574, 5.671, 10.14], [-3.556, 5.671, 10.14], [-15.593, 5.671, 10.14], [-9.574, 1.206, 10.14], [-3.556, 1.206, 10.14], [-15.593, 1.206, 10.14], [-7.524, 0.0, 10.14], [-1.505, 0.0, 10.14], [-13.542, 0.0, 10.14], [-9.028, 3.438, 10.14], [-3.009, 3.438, 10.14], [-15.047, 3.438, 10.14], [-12.038, 3.438, 10.14], [-6.019, 3.438, 10.14], [0.0, 3.438, 10.14], [-6.978, 2.233, 10.14], [-0.959, 2.233, 10.14], [-12.996, 2.233, 10.14], [-11.081, 3.44, 11.363], [-5.062, 3.439, 11.362], [-17.099, 3.438, 11.362], [-11.49, 6.876, 11.362], [-5.472, 6.878, 11.362], [-17.508, 6.876, 11.362], [-8.419, 3.444, 12.402], [-2.397, 3.438, 12.399], [-14.434, 3.434, 12.405], [-8.135, 6.883, 12.406], [-2.112, 6.878, 12.4], [-14.152, 6.882, 12.407], [-7.498, 3.45, 13.652], [-1.477, 3.434, 13.649], [-13.517, 3.44, 13.657], [-10.042, 1.207, 13.673], [-4.019, 1.197, 13.671], [-16.059, 1.19, 13.686], [-6.51, 2.254, 13.678], [-0.488, 2.239, 13.67], [-12.524, 2.248, 13.684], [-6.51, 4.644, 13.67], [-0.488, 4.629, 13.675], [-12.531, 4.638, 13.676], [-10.466, 3.45, 13.542], [-4.447, 3.443, 13.541], [-16.484, 3.434, 13.542], [-12.102, 6.883, 13.542], [-6.081, 6.884, 13.542], [-0.063, 6.871, 13.54], [-9.052, 6.89, 13.657], [-3.031, 6.877, 13.651], [-15.069, 6.873, 13.659], [-10.041, 5.694, 13.685], [-4.021, 5.684, 13.67], [-16.056, 5.677, 13.674], [-8.064, 0.024, 14.816], [-2.044, -0.002, 14.81], [-14.081, -0.007, 14.818], [-8.485, 3.458, 14.813], [-2.463, 3.431, 14.809], [-14.504, 3.438, 14.817], [-5.26, 10.344, 17.262], [-2.284, 8.541, 17.201], [-17.326, 6.781, 17.315], [-14.328, 8.551, 17.232], [-11.242, 7.032, 17.3], [-8.238, 5.372, 17.218], [-5.228, 13.781, 17.268], [-2.281, 11.978, 17.206], [-17.358, 10.221, 17.311], [-14.328, 11.991, 17.228], [-11.293, 10.469, 17.301], [-8.229, 8.813, 17.228], [-6.744, 10.662, 20.195], [-3.737, 9.507, 20.192], [-18.744, 8.284, 20.179], [-15.75, 10.5, 20.214], [-12.725, 9.452, 20.173], [-9.801, 8.122, 20.192], [-6.747, 7.22, 20.207], [-3.738, 12.945, 20.188], [-18.742, 11.722, 20.179], [-15.752, 7.061, 20.212], [-12.725, 12.891, 20.175], [-9.801, 11.558, 20.195], [-5.686, 8.591, 22.99], [-2.677, 7.445, 22.99], [-17.724, 6.299, 22.99], [-14.715, 8.591, 22.99], [-11.705, 7.445, 22.99], [-8.696, 6.299, 22.99], [-5.686, 12.029, 22.99], [-2.677, 10.883, 22.99], [-17.724, 9.737, 22.99], [-14.715, 12.029, 22.99], [-11.705, 10.883, 22.99], [-8.696, 9.737, 22.99], [-6.69, 10.119, 25.749], [-3.68, 8.973, 25.749], [-18.727, 7.827, 25.749], [-15.718, 10.119, 25.749], [-12.708, 8.973, 25.749], [-9.699, 7.827, 25.749], [-6.69, 6.681, 25.749], [-3.68, 12.411, 25.749], [-18.727, 11.265, 25.749], [-15.718, 6.681, 25.749], [-12.708, 12.411, 25.749], [-9.699, 11.265, 25.749]]}, "structure_relaxed_by_DFT": {"cell_angstrom": [[0.0, 6.876, 0.0], [-18.057, 0.0, 0.0], [0.0, 0.0, 31.249]], "elements": ["O", "O", "O", "O", "O", "O", "P", "P", "P", "O", "O", "O", "O", "O", "O", "O", "O", "O", "Y", "Y", "Y", "Y", "Y", "Y", "P", "P", "P", "O", "O", "O", "O", "O", "O", "O", "O", "O", "O", "O", "O", "O", "O", "O", "P", "P", "P", "O", "O", "O", "O", "O", "O", "O", "O", "O", "Y", "Y", "Y", "Y", "Y", "Y", "P", "P", "P", "O", "O", "O", "O", "O", "O", "O", "O", "O", "O", "O", "O", "O", "O", "O", "P", "P", "P", "O", "O", "O", "O", "O", "O", "O", "O", "O", "Y", "Y", "Y", "Y", "Y", "Y", "P", "P", "P", "O", "O", "O", "O", "O", "O", "O", "O", "O", "Tl", "Tl", "Tl", "Tl", "Tl", "Tl", "Tl", "Tl", "Tl", "Tl", "Tl", "Tl", "Tl", "Tl", "Tl", "Tl", "Tl", "Tl", "Tl", "Tl", "Tl", "Tl", "Tl", "Tl", "Tl", "Tl", "Tl", "Tl", "Tl", "Tl", "Tl", "Tl", "Tl", "Tl", "Tl", "Tl", "Tl", "Tl", "Tl", "Tl", "Tl", "Tl", "Tl", "Tl", "Tl", "Tl", "Tl", "Tl"], "positions_angstrom": [[-8.517, 3.437, 5.5], [-2.498, 3.437, 5.5], [-14.535, 3.437, 5.5], [-8.037, 6.876, 5.5], [-2.018, 6.876, 5.5], [-14.056, 6.876, 5.5], [-7.507, 3.439, 6.621], [-1.488, 3.439, 6.621], [-13.526, 3.439, 6.621], [-10.05, 1.187, 6.608], [-4.031, 1.187, 6.608], [-16.069, 1.187, 6.608], [-6.501, 2.251, 6.607], [-0.482, 2.251, 6.607], [-12.52, 2.251, 6.607], [-6.502, 4.627, 6.606], [-0.484, 4.627, 6.606], [-12.521, 4.627, 6.606], [-10.44, 3.438, 6.745], [-4.421, 3.438, 6.745], [-16.459, 3.438, 6.745], [-12.132, 0.0, 6.743], [-6.113, 0.0, 6.743], [-0.094, 0.0, 6.743], [-9.046, 6.876, 6.622], [-3.027, 6.876, 6.622], [-15.065, 6.876, 6.622], [-10.051, 5.688, 6.609], [-4.032, 5.688, 6.609], [-16.069, 5.688, 6.609], [-8.152, 0.0, 7.91], [-2.133, 0.0, 7.91], [-14.171, 0.0, 7.91], [-8.399, 3.438, 7.911], [-2.38, 3.438, 7.911], [-14.418, 3.438, 7.911], [-11.499, 6.876, 8.936], [-5.48, 6.876, 8.936], [-17.518, 6.876, 8.936], [-11.072, 3.439, 8.935], [-5.053, 3.439, 8.935], [-17.091, 3.439, 8.935], [-10.533, 0.0, 10.14], [-4.514, 0.0, 10.14], [-16.552, 0.0, 10.14], [-6.978, 4.644, 10.14], [-0.959, 4.644, 10.14], [-12.996, 4.644, 10.14], [-9.574, 5.671, 10.14], [-3.556, 5.671, 10.14], [-15.593, 5.671, 10.14], [-9.574, 1.206, 10.14], [-3.556, 1.206, 10.14], [-15.593, 1.206, 10.14], [-7.524, 0.0, 10.14], [-1.505, 0.0, 10.14], [-13.542, 0.0, 10.14], [-9.028, 3.438, 10.14], [-3.009, 3.438, 10.14], [-15.047, 3.438, 10.14], [-12.038, 3.438, 10.14], [-6.019, 3.438, 10.14], [0.0, 3.438, 10.14], [-6.978, 2.233, 10.14], [-0.959, 2.233, 10.14], [-12.996, 2.233, 10.14], [-11.073, 3.439, 11.346], [-5.052, 3.437, 11.344], [-17.09, 3.437, 11.346], [-11.5, 6.876, 11.345], [-5.479, 6.877, 11.345], [-17.515, 6.875, 11.347], [-8.434, 3.442, 12.352], [-2.404, 3.43, 12.353], [-14.45, 3.429, 12.36], [-8.122, 6.877, 12.354], [-2.095, 6.864, 12.35], [-14.142, 6.872, 12.362], [-7.501, 3.444, 13.595], [-1.478, 3.418, 13.599], [-13.521, 3.432, 13.607], [-10.038, 1.202, 13.604], [-4.009, 1.185, 13.603], [-16.055, 1.179, 13.632], [-6.518, 2.246, 13.604], [-0.49, 2.224, 13.605], [-12.533, 2.239, 13.618], [-6.514, 4.637, 13.598], [-0.491, 4.614, 13.623], [-12.538, 4.63, 13.614], [-10.465, 3.443, 13.569], [-4.448, 3.431, 13.566], [-16.482, 3.422, 13.567], [-12.102, 6.875, 13.569], [-6.084, 6.877, 13.569], [-0.063, 6.858, 13.565], [-9.05, 6.885, 13.6], [-3.028, 6.863, 13.593], [-15.066, 6.862, 13.612], [-10.037, 5.689, 13.616], [-4.013, 5.67, 13.601], [-16.053, 5.666, 13.618], [-8.071, 0.02, 14.764], [-2.048, -0.023, 14.758], [-14.086, -0.021, 14.776], [-8.478, 3.455, 14.76], [-2.457, 3.404, 14.763], [-14.501, 3.426, 14.771], [-5.323, 10.394, 17.003], [-2.357, 8.263, 17.173], [-17.38, 6.572, 17.165], [-14.4, 8.423, 17.212], [-11.265, 7.235, 17.079], [-8.296, 5.693, 17.272], [-5.27, 13.819, 17.022], [-2.35, 11.7, 17.172], [-17.44, 10.011, 17.17], [-14.405, 11.86, 17.233], [-11.335, 10.664, 17.065], [-8.288, 9.132, 17.261], [-6.721, 10.86, 19.928], [-3.781, 9.481, 19.925], [-18.744, 8.329, 19.965], [-15.791, 10.325, 19.99], [-12.704, 9.574, 19.871], [-9.833, 8.011, 19.967], [-6.723, 7.423, 19.929], [-3.776, 12.925, 19.932], [-18.741, 11.763, 19.97], [-15.797, 6.893, 19.99], [-12.707, 13.016, 19.875], [-9.839, 11.444, 19.967], [-5.674, 8.603, 22.666], [-2.665, 7.457, 22.666], [-17.712, 6.311, 22.666], [-14.703, 8.603, 22.666], [-11.693, 7.457, 22.666], [-8.684, 6.311, 22.666], [-5.674, 12.041, 22.666], [-2.665, 10.895, 22.666], [-17.712, 9.749, 22.666], [-14.703, 12.041, 22.666], [-11.693, 10.895, 22.666], [-8.684, 9.749, 22.666], [-6.678, 10.131, 25.424], [-3.668, 8.985, 25.424], [-18.715, 7.839, 25.424], [-15.706, 10.131, 25.424], [-12.696, 8.985, 25.424], [-9.687, 7.839, 25.424], [-6.678, 6.693, 25.424], [-3.668, 12.423, 25.424], [-18.715, 11.277, 25.424], [-15.706, 6.693, 25.424], [-12.696, 12.423, 25.424], [-9.687, 11.277, 25.424]]}, "notes_on_the_results": {"warnings": ["The first layer's atoms have moved sideways against one another by 0.8 Å in rms, so that layer has turned or rearranged under the rest of the film, and the results are for that structure. In PET-MAD this placing takes 0.33 J/m² to part, against a median of 0.31 for all 16."]}, "run_times": ["search of a film's placings with PET-MAD (156 atoms): 128 s on 16 vCPUs (AMD EPYC).", "r²SCAN+rVV10 relaxation of a slab, 5 runs (48 to 156 atoms): 41 to 383 s each on 16 vCPUs (AMD EPYC, Intel Xeon).", "r²SCAN+rVV10 levels of a slab (156 atoms): 122 s on 16 vCPUs (Intel Xeon)."]}